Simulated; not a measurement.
{"material": "amorphous Ge₂₁Te₅₁Se₂₈", "nominal_atomic_percent": {"Ge": 21.0, "Se": 28.0, "Te": 51.0}, "how_its_cells_were_made": "A learned potential (a NEP) cooled 6 melts of about 100 atoms (starting temperature 1200 K) at 0.7 K/ps, under 0.3 GPa, and another, PET-MAD, annealed them. VASP, in r²SCAN+rVV10 without spin, then relaxed each glass's atoms and volume at 0 K. The melts were cooled under a load, which was chosen to bring six trial glasses near their measured densities. So fast a quench leaves more disorder than a real glass has, and the composition may really crystallise or unmix.", "cell": "Number 4 of 6. One cell's values scatter about the glass's.", "atoms_in_the_cell": {"Ge": 21, "Se": 28, "Te": 51}, "structure": {"method": "A learned potential's quench, last relaxed in r²SCAN+rVV10 by our DFT code.", "cubic_cell_side_angstrom": 14.982, "positions_angstrom": {"Ge": [[5.46, 10.23, 8.05], [11.07, 1.72, 13.77], [6.97, 2.52, 6.56], [5.87, 8.33, 10.87], [9.0, 0.44, 13.29], [3.83, 13.1, 9.47], [3.64, 13.71, 4.04], [14.36, 8.13, 7.0], [11.4, 8.69, 9.47], [13.71, 3.84, 3.26], [8.55, 7.4, 13.87], [10.81, 14.04, 10.09], [8.89, 2.27, 8.93], [0.71, 0.81, 3.4], [9.58, 1.02, 1.83], [3.8, 12.54, 13.01], [5.81, 9.69, 14.34], [10.57, 4.18, 3.43], [14.34, 6.74, 9.03], [9.87, 12.56, 3.15], [8.38, 3.86, 12.18]], "Se": [[4.33, 8.81, 12.79], [3.43, 14.88, 13.43], [10.1, 3.92, 13.84], [8.89, 4.46, 9.93], [6.64, 1.49, 8.7], [10.6, 12.29, 0.97], [8.0, 14.92, 0.42], [9.34, 2.43, 6.59], [5.02, 11.85, 14.97], [7.32, 1.73, 12.18], [9.98, 13.16, 8.08], [0.44, 6.49, 1.22], [2.79, 0.24, 2.39], [11.76, 1.18, 0.99], [9.66, 5.99, 4.73], [10.78, 1.46, 10.13], [3.27, 0.43, 9.57], [5.82, 8.32, 1.38], [4.98, 12.54, 7.44], [5.37, 12.53, 11.18], [11.05, 9.36, 3.33], [3.97, 9.0, 9.35], [9.57, 14.82, 3.89], [8.67, 3.13, 2.47], [0.13, 2.55, 1.86], [12.21, 5.15, 1.94], [12.07, 2.71, 4.57], [11.97, 6.38, 9.26]], "Te": [[3.86, 4.85, 2.56], [1.51, 11.42, 12.23], [14.1, 13.59, 7.77], [2.71, 14.43, 6.38], [1.69, 8.99, 6.31], [11.03, 7.1, 13.11], [0.45, 4.38, 9.34], [13.0, 4.12, 11.38], [7.41, 11.4, 3.24], [1.28, 1.82, 5.85], [8.97, 8.33, 8.49], [11.41, 11.46, 4.95], [14.77, 8.74, 2.43], [4.88, 3.18, 0.58], [7.16, 5.75, 4.18], [6.34, 5.09, 6.82], [3.03, 11.2, 3.56], [1.36, 12.35, 0.77], [12.43, 10.27, 1.39], [8.17, 9.91, 13.39], [14.29, 5.51, 13.56], [12.45, 13.13, 13.49], [8.26, 7.57, 1.52], [3.98, 3.18, 11.38], [13.19, 13.05, 10.6], [13.95, 13.99, 3.76], [9.2, 13.2, 11.97], [7.59, 10.46, 9.63], [0.87, 9.77, 14.95], [13.3, 1.6, 12.43], [3.66, 3.62, 6.24], [1.67, 0.05, 11.63], [11.76, 14.23, 6.47], [6.26, 14.04, 4.03], [5.91, 8.74, 6.0], [14.8, 14.28, 14.34], [2.65, 5.74, 8.09], [1.66, 11.69, 9.45], [0.25, 5.22, 4.85], [3.0, 6.99, 1.09], [6.71, 5.67, 13.07], [11.51, 9.55, 11.98], [0.37, 8.42, 10.77], [13.11, 10.16, 8.1], [8.28, 10.04, 5.56], [2.75, 3.55, 13.83], [13.17, 7.12, 4.88], [0.61, 11.26, 4.91], [5.55, 1.94, 4.46], [1.54, 6.53, 12.36], [4.65, 5.58, 10.18]]}}, "density": {"method": "The volume that VASP's r²SCAN+rVV10 gave after the learned potential's quench.", "known_error": "It was about 4% under the measured density in 32 chalcogenide glasses and films.", "g_per_cm3": 5.06}, "thermal_conductivity": {"method": "Calculated by the harmonic theory of Allen and Feldman, in r²SCAN+rVV10 without spin, by our plane-wave PAW DFT code. That relaxed the cell's atoms again at its volume, to 0.003 eV/Å, and found its force constants by perturbation theory, at 300 eV and Γ. They were interpolated to 4×4×4 wavevectors, with the long-ranged forces of the Born charges. A mode's diffusivity sums its couplings to the others by the heat flux, and we gave that sum's delta function a Gaussian's standard deviation of 0.31 meV, which is four spacings of the lower half of the modes. The modes have Bose–Einstein statistics, and the structure is frozen at every temperature. Anharmonicity, the long free paths of sound waves, any electrons' heat and a film's interfaces are left out.", "known_error": "It usually reads low, and it failed its check on changes. For about 35 chalcogenide glasses and films at room temperature, it gave a median of about 0.75 of the measured value, and 0.6 to 1.15 for eight in ten. Most bulk selenides read about 0.7, as did Ge₂Sb₂Te₅, the best-measured film, while one laboratory's films and two Te-rich glasses mostly read high. It followed the changes among bulk Ge–Ga–Se glasses, but among like tellurides it did worse than assuming none. Other temperatures are unchecked, and many such glasses soften or crystallise below 600 K.", "at_300_k_w_per_m_k": 0.124, "along_x_y_and_z_at_300_k_w_per_m_k": [0.125, 0.117, 0.13], "by_temperature_w_per_m_k": {"100 K": 0.117, "150 K": 0.121, "200 K": 0.123, "250 K": 0.124, "300 K": 0.124, "400 K": 0.125, "500 K": 0.125, "600 K": 0.125}}, "dielectric_response": {"method": "Perturbation theory in r²SCAN+rVV10 by our DFT code, on one shifted k-point, with the ions' part from the harmonic modes at Γ. One soft mode can dominate that part in a cell.", "known_error": "These weren't checked against measurements, and defect levels in a quenched cell's gap can inflate them. In 99 chalcogenide cells the electronic constant was a median 6% above that of a method in VASP, and the static one 9%. In this cell, the program warned that the k-points may be too few for this response.", "electronic_dielectric_constant": 12.7, "static_dielectric_constant": 23.1, "mean_born_charges_e": {"Ge": 2.38, "Se": -1.59, "Te": -0.11}}, "run_times": ["r²SCAN+rVV10 relaxation, perturbation theory with a field and Allen–Feldman sums in our DFT code (100 atoms): 3,531 s on 16 vCPUs (AMD EPYC)."]}